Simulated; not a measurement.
{"formula": "AgMnP2S6", "space_group": "C2", "property": "magnetic ordering temperature, exchange couplings and magnons", "method": {"name": "r²SCAN+rVV10 fit to collinear orders' energies, with a classical Monte Carlo", "program": "The DFT code and UppASD 6.0.2", "known_error": "On insulators in our tests, it came within a quarter of the measured ordering temperature for 8 of 17, and was mostly too high."}, "notes": ["The couplings are from the energies of collinear orders, with the relaxed crystal held. 16 runs were made, in cells of up to 40 atoms. The k-meshes have 27 to 60 points.", "The Curie–Weiss temperature is much rougher than an ordering temperature, and can have the wrong sign where couplings compete.", "With the same couplings, quantum spins S would have mean-field and Curie–Weiss temperatures (S + 1)/S times as large as these classical ones.", "For Cr, Mn, Fe and Ni, r²SCAN's couplings are about 1.2 to 2.2 times too strong (judging by Alaei et al., arXiv:2504.15764). Classical spins order too low, which partly hides that in the temperature.", "The remaining notes are on the crystal's structure and ground state.", "r²SCAN+rVV10 can choose the wrong magnetic order, or give one to a crystal that really has none."], "caution": "Some of these results are doubtful; see the notes after them.", "structure": {"cell": {"a": 5.968, "b": 10.615, "c": 6.728, "beta": 104.98}, "sites": [["Ag", "2a", 0, 0, 0], ["Mn", "2a", 0, 0.6768, 0], ["P", "4c", 0.0562, 0.3384, 0.1695], ["S", "4c", 0.2208, 0.5032, 0.2541], ["S", "4c", 0.2351, 0.6829, 0.7574], ["S", "4c", 0.2421, 0.3199, 0.7429]], "relaxed_in": "r²SCAN+rVV10", "starting_structure": "a calculated one, made by putting other elements into a structure from the Materials Project or the Crystallography Open Database and relaxing it with the learned potential PET-OMat"}, "values": {"neel_temperature_K": null}, "ground_state": {"method": "r²SCAN+rVV10", "program": "dft", "energy_above_hull_meV_per_atom": 9, "magnetic_order": "antiferromagnetic"}, "notes_on_the_results": {"notes": ["The fit is too poor for any of the figures below to be given as a value. Such a misfit comes from couplings of more than two spins, from orbitals that are filled differently in different orders, or from longer couplings than could be fitted.", "They are fitted to E = −Σ J e·e over pairs of unit vectors, so a positive J favours parallel spins. There are 5 couplings, out to 8.5 Å, which take in those of longer bonds. Of the couplings, 2 are too small to tell from none, and taken as none. The fit misses the energies by 1.7 meV per spin, where those energies span 20 meV per spin. The spins are Mn 4.0 μB, by the orders' net moments.", "The chief couplings in meV, each with the first atom's number of such neighbours and how their spins lie: Mn–Mn +5.48 (2 at 5.97 Å, parallel), −1.38 (4 at 6.09 Å, opposed), +1.25 (4 at 8.48 Å, parallel).", "All of one atom's couplings add up to: Mn +21.5 meV. In such a sum each counts as positive where it favours this order. In the model, parallel spins lie 5.5 meV per spin above this order, with the structure held.", "In the model this order is stable against every small turn, so no spiral, canting or other order lies lower.", "In a classical Monte Carlo (UppASD) it orders at 62 K, against 83 K in mean field. The Curie–Weiss temperature is +40 K.", "Magnons, by UppASD's linear spin-wave theory without anisotropy: their band is 19 meV wide, and long waves travel at 3.8 km/s in the fastest direction and 2.6 in the slowest.", "The remaining notes are on the crystal's structure and ground state.", "Calculated moments can open a gap as narrow as this crystal's in one that is really a metal, as r²SCAN's do in TaSe₂, though a real gap may also be wider."]}, "run_times": {"this_property": ["r²SCAN+rVV10 single point, 16 runs (spin-polarised): from 13 s (20 atoms, 48 k-points) to 42 s (40 atoms, 36 k-points) on 16 vCPUs (AMD EPYC), summing to 6.8 min.", "UppASD, classical Heisenberg Monte Carlo temperature scan with the model's ground state and spin waves (2 spins and 10 couplings per cell, supercells of some thousands of spins): 15 s on 16 vCPUs (Intel Xeon).", "Together these used 1.9 vCPU-hours."]}}